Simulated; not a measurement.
{"formula": "C12H10CoN8", "space_group": "P-1", "property": "effective masses", "method": {"name": "r²SCAN+rVV10 without spin–orbit coupling or phonons, as the bare bands' conductivity masses, averaged over each edge's carriers at 300 K", "program": "The DFT code and BoltzTraP2 26.3.1", "known_error": "We have no test on magnets or on bands as narrow as its electrons' and holes', whose masses depend strongly on the functional, and whose real carriers often hop as small polarons."}, "notes": ["A carrier's mass is the harmonic mean over directions.", "The distance to the next band is the least at one k-point, among the states within 0.1 eV of the edge.", "The moments are held in their order, which a real crystal may have lost at 300 K. Another order, even of nearly the same energy, can halve or double a heavy mass.", "Values are capped at 50 mₑ. A heavier mass is only rough, and the interpolation's noise can make it far too light.", "The remaining notes are on the crystal's structure and ground state.", "r²SCAN makes azides too stable beside N₂. So an azide can seem stable though the real one would release energy by giving off N₂.", "Without a U, the gap in r²SCAN+rVV10 of a compound with moments on an open d shell can be several times too narrow.", "r²SCAN+rVV10 can choose the wrong magnetic order, or give one to a crystal that really has none."], "caution": "Some of these results are doubtful; see the notes after them.", "structure": {"cell": {"a": 8.167, "b": 8.239, "c": 10.08, "alpha": 87.01, "beta": 68.85, "gamma": 77.9}, "sites": [["Co", "2i", 0.1903, 0.4844, 0.0243], ["C", "2i", 0.0092, 0.931, 0.6982], ["C", "2i", 0.0126, 0.3892, 0.3245], ["C", "2i", 0.0979, 0.1485, 0.1872], ["C", "2i", 0.094, 0.6824, 0.5574], ["C", "2i", 0.1081, 0.8454, 0.5707], ["C", "2i", 0.1982, 0.9133, 0.0121], ["C", "2i", 0.2131, 0.06, 0.0545], ["C", "2i", 0.3182, 0.8257, 0.8799], ["C", "2i", 0.3933, 0.598, 0.7297], ["C", "2i", 0.4466, 0.8997, 0.7768], ["C", "2i", 0.4534, 0.1797, 0.353], ["C", "2i", 0.4837, 0.3327, 0.3786], ["N", "2i", 0.0781, 0.3791, 0.9033], ["N", "2i", 0.1041, 0.3103, 0.1984], ["N", "2i", 0.1566, 0.3003, 0.7942], ["N", "2i", 0.2312, 0.2255, 0.6884], ["N", "2i", 0.271, 0.6038, 0.1601], ["N", "2i", 0.2978, 0.6711, 0.8578], ["N", "2i", 0.4151, 0.6343, 0.1181], ["N", "2i", 0.4431, 0.3315, 0.922], ["H", "2i", 0.0121, 0.0602, 0.7091], ["H", "2i", 0.0256, 0.5164, 0.3298], ["H", "2i", 0.0902, 0.8533, 0.0749], ["H", "2i", 0.1649, 0.6119, 0.4583], ["H", "2i", 0.1921, 0.9058, 0.4818], ["H", "2i", 0.319, 0.1212, 0.9895], ["H", "2i", 0.3557, 0.1237, 0.4351], ["H", "2i", 0.3722, 0.4759, 0.715], ["H", "2i", 0.4118, 0.3969, 0.4805], ["H", "2i", 0.4632, 0.0215, 0.7979]], "relaxed_in": "r²SCAN+rVV10", "starting_structure": "a measured one from the Crystallography Open Database"}, "values": {"electron_mass_mₑ": "over 50", "electron_masses_by_direction_mₑ": {"at 10° from [1−1−1]": 33, "at 23° from [11−1]": "over 50", "at 16° from a": "over 50"}, "electron_mass_within_layers_mₑ": "over 50", "electron_density_of_states_mass_mₑ": 14, "effective_density_of_conduction_states_at_300_K_per_cm3": 1.3e+21, "distance_to_the_next_conduction_band_of_its_spin_eV": 0.0, "hole_mass_mₑ": 12, "hole_masses_by_direction_mₑ": {"along a": 4.1, "at 2° from the normal to the ab plane": "over 50", "normal to the ac plane": "over 50"}, "hole_mass_within_layers_mₑ": 8.3, "hole_density_of_states_mass_mₑ": 9.4, "effective_density_of_valence_states_at_300_K_per_cm3": 7.2e+20, "distance_to_the_next_valence_band_of_its_spin_eV": 0.08}, "ground_state": {"method": "r²SCAN+rVV10", "program": "dft", "energy_above_hull_meV_per_atom": 303, "magnetic_order": "antiferromagnetic"}, "notes_on_the_results": {"notes": ["Electrons: 33.1 mₑ at 10° from [1−1−1], 52 at 23° from [11−1] and 210 at 16° from a, with a harmonic mean of 55. Within the layers the mass runs from 46.1 mₑ at 3° from the normal to the ac plane to 170 at 3° from a, with a harmonic mean of 72, or 48.0 with the heavier counted as 50. Their density-of-states mass, with all bands and valleys, is 13.8 mₑ. At the edge's own wavevector, the next band of its spin lies 0.04 eV higher. Among the states within 0.1 eV of the edge, that vertical distance falls to zero.", "Holes: 4.14 mₑ along a, 120 at 2° from the normal to the ab plane and 2500 normal to the ac plane, with a harmonic mean of 12.0. Within the layers the mass runs from 4.14 mₑ along a to 2500 normal to the ac plane, with a harmonic mean of 8.26, or 7.64 with the heavier counted as 50. Their density-of-states mass, with all bands and valleys, is 9.37 mₑ. At the edge's own wavevector, the next band of its spin lies 0.16 eV lower. Among the states within 0.1 eV of the edge, that vertical distance falls to about 0.08 eV.", "The gap of these bands, 1.34 eV, is well under HSE06's, 2.77, but HSE06 can overstate the gaps of such compounds, so either may be the nearer.", "The magnetic cell is twice as large as the crystal's primitive cell. That folds the bands, so the next band can be the same one, brought from another wavevector.", "A check of the slopes at some points suggests that the interpolation makes the electrons about 9% too heavy."]}, "run_times": {"this_property": ["r²SCAN+rVV10 single point with band energies, 7 runs (124 atoms, 40 k-points, spin-polarised): from 3.2 min (bands at 2 k-points) to 13 min (bands at 160 k-points) on 16 vCPUs (AMD EPYC), summing to 53 min.", "BoltzTraP2, band interpolation and Boltzmann transport (124 atoms, 22 bands, 158 irreducible k-points): 6 s on 4 vCPUs (AMD EPYC).", "Together these used 14 vCPU-hours."]}}